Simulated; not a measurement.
{"formula": "NaLiPbO3", "space_group": "C2/m", "property": "Bader charges", "method": {"name": "r²SCAN, with Bader's analysis of the density", "program": "our DFT code", "known_error": "In our tests on over 100 crystals, our DFT code's and VASP's mean charges of an element differed by 0.01 e in the median, and by about 0.3 e at most, in perchlorates, where our DFT code's match a calculation with all the electrons."}, "notes": ["A Bader charge is not an oxidation state: in a salt it's usually smaller, and in an alloy it also counts how the atoms share the space.", "Our own script averages the atoms' charges, and gives any maximum of the density on a bond between two like atoms of a non-metal or metalloid to those atoms.", "The values leave out spin–orbit coupling.", "The remaining notes are on the crystal's structure and ground state.", "The gap in r²SCAN is typically 20 to 30% too narrow, by our tests."], "structure": {"cell": {"a": 5.63, "b": 9.653, "c": 5.591, "beta": 108.37}, "sites": [["Na", "4g", 0, 0.3426, 0], ["Li", "2a", 0, 0, 0], ["Li", "2d", 0, 0.5, 0.5], ["Pb", "4h", 0, 0.167, 0.5], ["O", "4i", 0.2082, 0, 0.7431], ["O", "8j", 0.2419, 0.3321, 0.7202]], "relaxed_in": "r²SCAN", "starting_structure": "a calculated one from the Open Quantum Materials Database"}, "values": {"mean_charges_e": {"Na": 0.87, "Li": 0.91, "Pb": 2.04, "O": -1.27}, "mean_basin_volumes_Å3": {"Na": 7.8, "Li": 3.5, "Pb": 13.8, "O": 15.7}}, "ground_state": {"method": "r²SCAN", "program": "our DFT code", "energy_above_hull_meV_per_atom": 8, "magnetic_order": "none"}, "run_times": {"this_property": ["Our DFT code, r²SCAN single point with Bader charges (12 atoms, 256 k-points): 33 s on 4 vCPUs (Intel Xeon)."]}}